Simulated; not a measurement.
{"formula": "MgZnPbAs2", "space_group": "P3m1", "property": "band gap", "method": {"name": "HSE06, without phonons or spin–orbit coupling, but for the values that name the coupling", "program": "dft", "known_error": "In our tests on 27 semiconductors to which it gave under 1 eV, HSE06 missed the measured gap by 0.2 eV on average."}, "notes": ["The change that spin–orbit coupling makes to the gap is from HSE06 made self-consistent with it.", "In our tests on 16 gaps under 4 eV, HSE06 with the coupling was 0.2 eV narrower than measured on average, and it can be 1 eV narrower in an ionic crystal."], "caution": "Some of these results are doubtful; see the notes after them.", "values": {"band_gap_eV": 0.35, "gap_type": "indirect", "valence_top_at": "A", "conduction_bottom_at": "H", "least_direct_gap_eV": 0.49, "least_direct_gap_at": "A", "band_gap_with_spin_orbit_eV": 0.0}, "structure": {"cell": {"a": 4.295, "c": 7.28}, "sites": [["Mg", "1a", 0, 0, 0], ["Zn", "1b", "1/3", "2/3", 0.2573], ["Pb", "1c", "2/3", "1/3", 0.6282], ["As", "1a", 0, 0, 0.3606], ["As", "1b", "1/3", "2/3", 0.8854]], "relaxed_in": "r²SCAN", "starting_structure": "a calculated one from the Open Quantum Materials Database"}, "ground_state": {"method": "r²SCAN", "program": "dft", "energy_above_hull_meV_per_atom": 7, "band_gap_eV": 0.2, "band_gap_with_spin_orbit_eV": 0.0, "magnetic_order": "none"}, "notes_on_the_results": {"notes": ["With the coupling, any gap is under 0.05 eV."]}, "run_times": {"this_property": ["HSE06 single point with band energies, 3 runs (5 atoms, 196 k-points): from 22 s (bands at 1 k-point) to 65 s (bands at 4 k-points) on 16 vCPUs (Intel Xeon), summing to 2.5 min.", "HSE06+SOC single point with band energies (5 atoms, 196 k-points, bands at 1 k-point): 4.4 min on 16 vCPUs (Intel Xeon).", "Together these used 1.8 vCPU-hours."]}}